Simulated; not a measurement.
{"formula": "Mo3Ir", "space_group": "Pm-3n", "property": "phonon spectrum", "method": {"name": "harmonic phonons by finite displacements in r²SCAN", "program": "Our DFT code for the forces and phonopy 4.13 for the interpolation, with our own scripts for the force constants and sums", "known_error": "In our tests of r²SCAN, 11 of 136 crystals with a measured structure had an imaginary mode, and in 7 crystals whose lowest mode was at 20i to 73i cm⁻¹, VASP's lay within 9 cm⁻¹ of it."}, "notes": ["The force constants are from frozen waves at 5 distinct wavevectors, on a superlattice that is at least 14 Å across.", "The electrons are smeared by 0.15 eV, which weakens any anomaly that comes from the Fermi surface.", "The zone's boundary is listed only where a wave doubles the cell.", "In a metal an imaginary mode can depend on the functional: in our test on a compound without moments, one of about 70i cm⁻¹ in r²SCAN was a real 75 in PBEsol.", "The k-points can move a metal's low modes far: in our tests a denser mesh raised one by half in one metal, and made a large imaginary one real in another.", "The dispersion's lines are in the reciprocal axes of the conventional cell, and run from Γ up to the wave that doubles the primitive cell. A point with * is interpolated, which is least sure for the lowest branches, and can make a real mode imaginary.", "A negative frequency is an imaginary one.", "The values leave out spin–orbit coupling."], "caution": "Some of these results are doubtful; see the notes after them.", "structure": {"cell": {"a": 4.967}, "sites": [["Mo", "6c", 0.25, 0, 0.5], ["Ir", "2a", 0, 0, 0]], "relaxed_in": "r²SCAN", "starting_structure": "a calculated one from the Materials Project"}, "values": {"has_imaginary_modes": true, "most_imaginary_frequency_cm-1": -47, "most_imaginary_at": "M", "highest_frequency_cm-1": 272, "optical_frequencies_at_gamma_cm-1": [88, 88, 88, 108, 108, 108, 125, 125, 125, 152, 152, 152, 188, 188, 188, 197, 197, 197, 230, 262, 262], "frequencies_at_zone_boundary_cm-1": {"M": [-47, -47, -33, 85, 85, 87, 108, 118, 120, 120, 122, 130, 145, 187, 187, 196, 197, 197, 207, 212, 235, 235, 235, 247], "X": [-39, -39, 60, 60, 89, 89, 105, 105, 132, 132, 150, 150, 161, 161, 169, 169, 176, 176, 215, 215, 222, 222, 250, 250], "R": [73, 73, 73, 73, 73, 73, 127, 127, 127, 127, 172, 172, 172, 172, 172, 172, 197, 197, 236, 236, 236, 236, 236, 236]}, "dispersion_cm-1": {"(ζ, 0, 0)": {"ζ = 0": [0, 0, 0, 88, 88, 88, 108, 108, 108, 125, 125, 125, 152, 152, 152, 188, 188, 188, 197, 197, 197, 230, 262, 262], "ζ = 1/8*": [23, 23, 49, 81, 81, 89, 111, 111, 113, 130, 130, 130, 149, 149, 151, 181, 181, 186, 197, 205, 205, 234, 261, 266], "ζ = 1/4*": [41, 41, 65, 65, 92, 94, 105, 105, 123, 136, 136, 136, 150, 150, 159, 176, 176, 178, 195, 212, 212, 240, 256, 271], "ζ = 3/8*": [20, 20, 55, 55, 94, 94, 97, 114, 134, 134, 136, 145, 157, 157, 165, 176, 176, 186, 188, 214, 214, 239, 251, 262], "ζ = 1/2": [-39, -39, 60, 60, 89, 89, 105, 105, 132, 132, 150, 150, 161, 161, 169, 169, 176, 176, 215, 215, 222, 222, 250, 250]}, "(ζ, ζ, 0)": {"ζ = 0": [0, 0, 0, 88, 88, 88, 108, 108, 108, 125, 125, 125, 152, 152, 152, 188, 188, 188, 197, 197, 197, 230, 262, 262], "ζ = 1/8*": [32, 40, 64, 80, 82, 86, 100, 115, 127, 129, 132, 137, 144, 147, 154, 171, 176, 191, 200, 207, 208, 238, 262, 267], "ζ = 1/4*": [51, 68, 74, 78, 81, 82, 87, 122, 122, 129, 138, 139, 151, 160, 161, 166, 172, 195, 201, 212, 213, 248, 261, 272], "ζ = 3/8*": [-16, 28, 33, 79, 86, 93, 94, 100, 125, 128, 134, 136, 148, 172, 183, 191, 196, 197, 198, 208, 212, 247, 252, 262], "ζ = 1/2": [-47, -47, -33, 85, 85, 87, 108, 118, 120, 120, 122, 130, 145, 187, 187, 196, 197, 197, 207, 212, 235, 235, 235, 247]}, "(ζ, ζ, ζ)": {"ζ = 0": [0, 0, 0, 88, 88, 88, 108, 108, 108, 125, 125, 125, 152, 152, 152, 188, 188, 188, 197, 197, 197, 230, 262, 262], "ζ = 1/8*": [46, 46, 74, 79, 79, 84, 107, 107, 128, 137, 137, 138, 142, 148, 148, 169, 169, 194, 202, 209, 209, 243, 266, 266], "ζ = 1/4": [64, 64, 69, 79, 79, 96, 108, 108, 117, 117, 140, 163, 163, 166, 167, 167, 168, 201, 205, 210, 210, 259, 270, 270], "ζ = 3/8*": [36, 53, 53, 84, 84, 98, 117, 117, 119, 119, 159, 166, 166, 174, 185, 185, 200, 201, 208, 208, 208, 256, 261, 261], "ζ = 1/2": [73, 73, 73, 73, 73, 73, 127, 127, 127, 127, 172, 172, 172, 172, 172, 172, 197, 197, 236, 236, 236, 236, 236, 236]}}, "density_of_states": {"bin_width_cm-1": 20, "percent_of_modes": [1, 2, 5, 6, 11, 8, 10, 10, 10, 10, 11, 2, 6, 5], "percent_imaginary": 1.9}, "mean_frequency_cm-1": null, "zero_point_energy_meV_per_atom": null, "vibrational_entropy_J_per_K_mol_atoms": null, "isochoric_heat_capacity_J_per_K_mol_atoms": null}, "ground_state": {"method": "r²SCAN", "program": "our DFT code", "energy_above_hull_meV_per_atom": 75, "magnetic_order": "none"}, "notes_on_the_results": {"notes": ["The imaginary modes weren't calculated again with more k-points, although too few can make one where the bands are steep.", "There are imaginary modes at 2 of the 5 wavevectors that were calculated. The lowest calculated mode is 47i cm⁻¹ at M. It has 65% of its kinetic energy on Mo and 35% on Ir. Mo moves furthest. So the crystal, as calculated, would distort at 0 K, unless zero-point motion prevents it. Heat can make such a structure stable, which harmonic phonons can't show.", "The sums over the modes don't count as values, since they need every mode to be real. With every imaginary mode, which is 1.9% of all, taken as a real one of the same size, the sums over the zone give a mean frequency of 149 cm⁻¹, a zero-point energy of 27.8 meV per atom, and at 298 K an entropy of 37.1 and a heat capacity of 23.7 J/(K·mol of atoms)."]}, "run_times": {"this_property": ["Our DFT code, r²SCAN single point, 3 runs (8 atoms, 1,024 k-points): 7 s to 1.9 min each on 4 vCPUs, summing to 3.9 min.", "Our DFT code, r²SCAN single point, 5 runs: from 4 s (16 atoms, 8×8×8 k-mesh) to 7 s (32 atoms, 256 k-points) on one H100 GPU, summing to 27 s.", "Our DFT code, r²SCAN single point, 3 runs: from 70 s (16 atoms, 512 k-points) to 2.9 min (32 atoms, 256 k-points) on 16 vCPUs, summing to 5.3 min.", "phonopy, phonon spectrum and thermal properties from given force constants (8 atoms): 1 s on 4 vCPUs (AMD EPYC).", "phonopy, phonon density of states from given force constants (8 atoms): 2 s on 4 vCPUs (AMD EPYC).", "phonopy, phonon dispersion from given force constants (8 atoms): 1 s on 4 vCPUs (AMD EPYC).", "Together these used 1.7 vCPU-hours and 27 s of an H100."]}}